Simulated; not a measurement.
{"material": "amorphous In₇₀Sn₁₈W₁₂ oxide", "family": "amorphous oxide semiconductors", "design": {"base": "In", "second": "W", "second_percent": 12, "third": "Sn", "third_percent": 18, "fourth": null, "fourth_percent": 0}, "nominal_atomic_percent": {"In": 25.27, "O": 63.9, "Sn": 6.5, "W": 4.33}, "method": "One cell of this glass, which learned potentials quenched from the melt and DFT then relaxed. One cell's values scatter about the glass's. Springs kept the hot anions from pairing. So fast a quench leaves more disorder than a real glass has, and the composition may really crystallise or unmix. VASP then calculated the cells in r²SCAN+rVV10 at one k-point, without spin. A cell counts as relaxed if no force is over 0.15 eV/Å. A learned potential proposes how the ions follow a strain or a field, and directions in which it slides are pinned. That can leave one cell's modulus a fifth too high. The moduli are Voigt's averages, an upper bound. Neighbours are counted within 1.32 times the cation's usual distance to its three nearest anions, and their means are over the cations. The mean bond length averages each kind of bond's median. The formation energy is from the elements' crystals and molecules, whose runs had their own cutoff and k-meshes, with no correction. The electrons' responses are plain r²SCAN's. ε∞ is from our DFT code, by perturbation theory on a 3×3×3 mesh, with the cells as VASP had relaxed them. The ions' part of κ is VASP's, with Born charges from a finite field at one k-point. The spectrum is VASP's, of independent electrons on a 3×3×3 mesh, with the empty bands raised by HSE06's shift. Tauc's line is fitted where α is 30,000 to 200,000 per cm, and no gap is given where it ends well below the cells' lowest transitions. The index is at 633 nm, from our DFT code's ε∞, with that spectrum's dispersion.", "check_against_measurements": {"summary": "Against measurements on dense films and bulk glasses of oxides and oxynitrides, this method's mean error, and its root-mean-square error in a change, were: density 1% low and 5% (45 cases); Young's modulus 18% low and 21% (29 cases); index 1% high and 3% (34 cases); dielectric constant κ 3% low and 37% (76 cases); Tauc gap 13% low and 23% (31 cases, and 1 with no value). Over amorphous materials of all sorts, they were 1% high and 2% for 50 bond lengths, and 1% high and 13% for 53 coordination numbers. No formation energy or thermal conductivity was compared. Those cases had ε∞ from VASP's finite field at one k-point, so the index and κ with our DFT code's ε∞ haven't been compared with measurements.", "properties": {"density": {"bar": "met", "least_change_taken_as_resolved": "12%"}, "Young's modulus": {"bar": "missed, with an error in a change of 21% (23% among films), against a bar of 11% and 64% for predicting no change", "least_change_taken_as_resolved": "26%"}, "refractive index": {"bar": "missed, with an error in a change of 4.1% among films, against a bar of 3.5% and 19% for predicting no change", "least_change_taken_as_resolved": "7%"}, "dielectric constant κ": {"bar": "missed, with an error in a change of 37% (45% among films), against a bar of 15% and 90% for predicting no change", "least_change_taken_as_resolved": "57%"}, "mean bond length": {"bar": "missed, with an error in a change of 2.7% among films, against a bar of 2% and 22% for predicting no change", "least_change_taken_as_resolved": "4%"}, "mean coordination number": {"bar": "missed, with an error in a change of 13% (15% among films), against a bar of 10% and 69% for predicting no change", "least_change_taken_as_resolved": "17%"}}}, "atoms_in_the_cell": {"In": 26, "O": 65, "Sn": 7, "W": 4}, "density_g_per_cm3": 6.943, "youngs_modulus_gpa": 95.09, "mean_coordination": 5.757, "mean_bond_length_angstrom": 2.116, "formation_energy_ev_per_atom": -1.839, "static_dielectric_constant": 18.925, "refractive_index": 2.173, "tauc_gap_ev": 2.775, "bulk_modulus_gpa": 95.505, "shear_modulus_gpa": 35.639, "electronic_dielectric_constant": 4.471, "hse06_gap_between_levels_at_gamma_ev": 2.633, "failures": [], "structure_from_the_learned_potential": {"cubic_cell_side_angstrom": 11.05, "positions_angstrom": {"In": [[8.269, 6.852, 1.033], [0.205, 0.123, 6.78], [0.212, 8.552, 1.2], [2.172, 6.155, 5.176], [7.971, 2.81, 0.284], [4.117, 7.884, 2.114], [8.201, 1.771, 4.459], [2.318, 5.421, 8.189], [7.886, 1.561, 7.797], [8.092, 6.205, 8.829], [10.675, 0.577, 10.063], [7.404, 4.599, 5.967], [3.872, 9.914, 6.645], [9.941, 7.729, 5.865], [5.267, 10.853, 2.793], [2.237, 11.041, 1.392], [6.102, 9.435, 9.777], [1.449, 3.107, 4.81], [2.207, 5.477, 1.918], [7.424, 9.674, 6.835], [0.074, 2.806, 1.719], [2.61, 1.878, 8.312], [5.927, 4.141, 2.708], [10.672, 8.225, 8.95], [5.25, 6.949, 7.287], [10.605, 3.477, 7.406]], "O": [[5.904, 8.807, 2.882], [9.968, 0.437, 5.002], [1.058, 2.058, 6.602], [5.351, 6.035, 1.947], [10.625, 4.114, 3.589], [3.157, 6.557, 0.448], [10.175, 9.453, 7.24], [5.961, 2.306, 4.085], [8.17, 8.619, 5.23], [9.925, 1.362, 8.231], [8.777, 3.024, 6.284], [4.216, 6.489, 9.152], [7.851, 8.781, 0.324], [1.484, 7.259, 9.116], [1.344, 0.344, 8.772], [0.71, 7.65, 4.979], [3.844, 3.869, 1.78], [8.601, 0.626, 0.079], [1.034, 4.725, 6.336], [5.562, 8.761, 6.064], [9.443, 9.813, 2.122], [7.152, 0.649, 5.981], [0.34, 0.728, 0.994], [9.13, 5.831, 5.102], [1.68, 7.55, 2.342], [6.458, 5.156, 7.869], [5.997, 2.854, 6.769], [3.386, 9.829, 2.696], [0.828, 9.948, 2.837], [7.067, 5.955, 10.638], [10.013, 2.865, 10.924], [10.122, 6.687, 2.462], [2.322, 2.47, 0.155], [6.908, 7.959, 8.343], [4.447, 1.879, 9.774], [0.95, 4.082, 9.044], [3.558, 3.701, 7.954], [2.315, 4.707, 3.779], [2.022, 10.066, 5.739], [7.686, 6.654, 3.038], [4.932, 8.215, 0.028], [1.093, 1.719, 3.258], [4.16, 9.285, 8.649], [9.718, 6.868, 7.724], [7.336, 0.157, 2.78], [7.708, 4.067, 3.896], [2.103, 9.351, 0.148], [4.177, 0.899, 7.145], [0.633, 4.65, 0.951], [7.141, 2.711, 9.364], [4.774, 4.178, 10.469], [4.061, 1.049, 1.553], [6.149, 2.724, 1.19], [3.562, 2.679, 5.173], [9.879, 6.647, 10.589], [8.656, 4.625, 1.59], [7.211, 10.723, 8.582], [6.135, 10.619, 0.593], [10.476, 9.504, 10.515], [4.686, 0.071, 4.806], [9.329, 1.856, 2.627], [6.049, 6.117, 5.394], [3.234, 6.679, 6.815], [3.53, 7.576, 4.194], [9.288, 4.445, 8.818]], "Sn": [[6.598, 7.723, 4.354], [10.531, 0.31, 3.108], [2.012, 8.907, 4.056], [10.604, 4.742, 10.321], [3.091, 8.136, 9.957], [5.429, 3.482, 8.675], [5.102, 6.078, 10.967]], "W": [[4.973, 1.737, 5.568], [9.294, 5.297, 3.3], [4.055, 2.574, 0.461], [7.896, 10.444, 1.17]]}}, "structure_relaxed_by_dft": {"cubic_cell_side_angstrom": 11.017, "positions_angstrom": {"In": [[8.222, 6.849, 1.026], [0.196, 0.125, 6.764], [0.208, 8.472, 1.217], [2.199, 6.149, 5.153], [7.948, 2.791, 0.287], [4.089, 7.888, 2.099], [8.165, 1.755, 4.429], [2.311, 5.407, 8.153], [7.861, 1.566, 7.77], [8.075, 6.189, 8.816], [10.625, 0.564, 10.042], [7.392, 4.59, 5.945], [3.869, 9.872, 6.621], [9.918, 7.691, 5.833], [5.244, 10.85, 2.812], [2.23, 10.999, 1.365], [6.081, 9.422, 9.75], [1.447, 3.106, 4.797], [2.232, 5.442, 1.906], [7.466, 9.642, 6.822], [0.084, 2.805, 1.716], [2.586, 1.876, 8.318], [5.875, 4.122, 2.73], [10.626, 8.204, 8.92], [5.25, 6.932, 7.264], [10.576, 3.47, 7.372]], "O": [[5.908, 8.808, 2.844], [9.939, 0.425, 4.98], [1.061, 2.052, 6.587], [5.305, 6.022, 1.958], [10.607, 4.123, 3.56], [3.123, 6.513, 0.397], [10.087, 9.435, 7.212], [5.92, 2.283, 4.059], [8.15, 8.575, 5.193], [9.895, 1.353, 8.208], [8.761, 3.011, 6.255], [4.221, 6.461, 9.111], [7.797, 8.761, 0.303], [1.467, 7.233, 9.07], [1.336, 0.318, 8.759], [0.726, 7.638, 4.969], [3.824, 3.849, 1.78], [8.565, 0.618, 0.087], [1.03, 4.731, 6.312], [5.575, 8.737, 6.049], [9.395, 9.78, 2.124], [7.119, 0.643, 5.953], [0.335, 0.723, 0.999], [9.111, 5.801, 5.085], [1.725, 7.505, 2.353], [6.45, 5.147, 7.847], [5.991, 2.85, 6.752], [3.37, 9.824, 2.7], [0.809, 9.886, 2.824], [7.039, 5.91, 10.618], [9.994, 2.842, 10.888], [10.1, 6.705, 2.426], [2.311, 2.438, 0.129], [6.91, 7.94, 8.329], [4.458, 1.858, 9.74], [0.959, 4.05, 9.014], [3.546, 3.692, 7.931], [2.343, 4.689, 3.774], [2.001, 10.06, 5.738], [7.658, 6.636, 3.029], [4.913, 8.194, 0.035], [1.101, 1.709, 3.254], [4.146, 9.264, 8.627], [9.701, 6.831, 7.69], [7.31, 0.186, 2.803], [7.685, 4.054, 3.871], [2.101, 9.294, 0.162], [4.162, 0.895, 7.139], [0.645, 4.642, 0.94], [7.124, 2.711, 9.346], [4.743, 4.167, 10.44], [4.04, 1.053, 1.565], [6.124, 2.723, 1.192], [3.546, 2.685, 5.18], [9.84, 6.624, 10.552], [8.645, 4.613, 1.565], [7.185, 10.707, 8.555], [6.092, 10.61, 0.598], [10.455, 9.46, 10.501], [4.651, 0.054, 4.811], [9.31, 1.859, 2.611], [6.016, 6.083, 5.36], [3.23, 6.694, 6.799], [3.565, 7.592, 4.21], [9.26, 4.424, 8.788]], "Sn": [[6.543, 7.713, 4.338], [10.505, 0.304, 3.086], [2.022, 8.903, 4.057], [10.578, 4.718, 10.285], [3.075, 8.099, 9.916], [5.419, 3.484, 8.648], [5.08, 6.064, 10.939]], "W": [[4.951, 1.726, 5.574], [9.259, 5.298, 3.269], [4.056, 2.562, 0.449], [7.849, 10.41, 1.192]]}}, "run_times": ["melt and quench on the learned potential PET-MAD-S 1.6, 6 runs (98 to 103 atoms): 5,895 to 16,705 s each on 4 vCPUs (AMD EPYC, Intel Xeon).", "r²SCAN response to a field in our DFT code, 4 runs (98 to 103 atoms): 28 to 33 s each on one H100."]}